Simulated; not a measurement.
{"formula": "Rb5I4Br", "space_group": "I4/mmm", "property": "band gap", "method": {"name": "HSE06, without phonons or spin–orbit coupling, but for the values that name the coupling", "program": "dft"}, "notes": ["The change that spin–orbit coupling makes to the gap is from HSE06 made self-consistent with it."], "values": {"band_gap_eV": 4.88, "gap_type": "direct", "valence_top_at": "Γ", "conduction_bottom_at": "Γ", "least_direct_gap_eV": 4.88, "band_gap_with_spin_orbit_eV": 4.54, "least_direct_gap_with_spin_orbit_eV": 4.54}, "structure": {"cell": {"a": 5.111, "c": 36.045}, "sites": [["Rb", "2a", 0, 0, 0], ["Rb", "4e", 0, 0, 0.2002], ["Rb", "4e", 0, 0, 0.404], ["I", "4e", 0, 0, 0.0994], ["I", "4e", 0, 0, 0.3017], ["Br", "2b", 0, 0, 0.5]], "relaxed_in": "r²SCAN+rVV10", "starting_structure": "a calculated one from the Alexandria database"}, "ground_state": {"method": "r²SCAN+rVV10", "program": "dft", "energy_above_hull_meV_per_atom": 8, "band_gap_eV": 4.36, "band_gap_with_spin_orbit_eV": 4.05, "magnetic_order": "none"}, "notes_on_the_results": {"on_the_method": {"known_error": "In our tests on ten ionic halides to which it gave 4 to 6 eV, HSE06 was 1.1 to 2.6 eV narrower than the measured band gap."}}, "run_times": {"this_property": ["HSE06 single point with band energies (10 atoms, 25 k-points, bands at 4 k-points): 29 s on 16 vCPUs (Intel Xeon).", "HSE06 single point (10 atoms, 25 k-points): 13 s on 16 vCPUs (Intel Xeon).", "HSE06+SOC single point (10 atoms, 25 k-points): 93 s on 16 vCPUs (Intel Xeon).", "Together these used 36 vCPU-minutes."]}}